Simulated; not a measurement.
{"formula": "In5Te6", "space_group": "C2/m", "property": "electric field gradients and quadrupole couplings", "method": {"name": "r²SCAN+rVV10", "program": "dft", "known_error": "In our tests on 74 crystals, 83 quadrupole couplings of various elements lay typically 10% from the measured ones, and within 25% four times in five, though small ones can be far off."}, "notes": ["The gradients are for atoms at rest. Vzz is the tensor's principal value of largest size. A coupling is the size of eQVzz/h, for the isotope's tabulated quadrupole moment Q (Stone, IAEA, INDC(NDS)-0833, 2021). A site's number counts its element's sites in the structure's order.", "Spin–orbit coupling is left out, which can move the gradients at and beside In and Te. In our tests it moved some heavy elements' by next to nothing, and Bi's in Bi₂Se₃ by over half."], "caution": "Some of these results are doubtful; see the notes after them.", "structure": {"cell": {"a": 7.425, "b": 12.85, "c": 7.451, "beta": 109.83}, "sites": [["In", "2a", 0, 0, 0], ["In", "4g", 0, 0.3232, 0], ["In", "4h", 0, 0.1628, 0.5], ["Te", "4i", 0.2534, 0, 0.7567], ["Te", "8j", 0.2461, 0.3357, 0.746]], "relaxed_in": "r²SCAN+rVV10", "starting_structure": "a calculated one from the Alexandria database"}, "values": {"sites": {"In1": {"Vzz_1e21_V_per_m2": -3.34, "asymmetry": 0.23, "Vzz_axis": "towards a neighbouring Te", "isotope": "115In", "quadrupole_coupling_size_MHz": 62.4, "highest_NQR_line_MHz": 10.4}, "In2": {"Vzz_1e21_V_per_m2": 2.75, "asymmetry": 0.02, "Vzz_axis": "towards a neighbouring Te", "isotope": "115In", "quadrupole_coupling_size_MHz": 51.3, "highest_NQR_line_MHz": 8.54}, "In3": {"Vzz_1e21_V_per_m2": -0.62, "asymmetry": 0.46, "Vzz_axis": "at 44° to its shortest bond (to Te)", "isotope": "115In", "quadrupole_coupling_size_MHz": 11.5, "highest_NQR_line_MHz": 1.88}, "Te1": {"Vzz_1e21_V_per_m2": -14.1, "asymmetry": 0.14}, "Te2": {"Vzz_1e21_V_per_m2": -11.5, "asymmetry": 0.16}}}, "ground_state": {"method": "r²SCAN+rVV10", "program": "dft", "energy_above_hull_meV_per_atom": 26, "magnetic_order": "none"}, "notes_on_the_results": {"notes": ["At In2, a coarser mesh of k-points changes the gradient by 5%.", "At In3, a coarser mesh of k-points changes the gradient by 15%.", "By Löwdin's projections, In1's p orbital along the axis of Vzz holds 0.58 electrons, and the two across it 0.55 each on average; In2's p orbital along the axis of Vzz holds 0.54 electrons, and the two across it 0.56 each on average; In3's p orbital along the axis of Vzz holds 0.54 electrons, and the two across it 0.55 each on average. These counts move charge from anions to cations, so they compare only between sites with like neighbours, and to about 0.03 electron. In our tests an imbalance of under 0.2 electron followed the gradient poorly.", "At Te1 and Te2, a coarser mesh of k-points may change the gradient by up to a quarter, or by 0.04 × 10²¹ V/m² where it is small."]}, "run_times": {"this_property": ["r²SCAN+rVV10 single point with electric field gradients, 2 runs (11 atoms): 15 s (256 k-points) and 36 s (576 k-points) on 16 vCPUs (AMD EPYC).", "r²SCAN+rVV10 single point (11 atoms, 256 k-points): 22 s on 16 vCPUs (AMD EPYC).", "Together these used 19 vCPU-minutes."]}}